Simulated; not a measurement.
{"step": "MoO2Cl2* → MoOCl2* + O*", "covered_by": "CH3*, 8 in the cell, or 7.2 a nm²", "face": "Mo(321)", "about": "Part of a network of reactions for the thermal atomic layer deposition of Mo on itself. The slab was cut from the crystal at rev-vdW-DF2's lattice (a = 3.149 Å), and is 8.2 Å thick, with its lowest 45% of atoms held. It has narrow (110) terraces, between close-packed steps. In rev-vdW-DF2's tests of this slab with Cl, CO and an adatom, a finer k-mesh than the energies' moved an energy of adsorption by up to 0.02 eV (0.9%), a wider cell (where the site was the same) by 0.010 eV (0.5%), and more held layers by 0.007 eV (0.4%), where the percentages are of those energies' mean size.", "method": "Plane-wave PAW DFT in our DFT code. rev-vdW-DF2 made the structures and vibrations, from starts that learned potentials proposed, and r²SCAN+rVV10, optB88-vdW and RPBE are single points on those structures. optB88-vdW is close kin to rev-vdW-DF2, so their agreement shows little. RPBE has no dispersion, so it binds large fragments too weakly, to the slab and to each other. A star marks what is adsorbed. Energies are electronic, with no zero-point energy unless they say so. PET-MAD ran with D3 dispersion. The slab is Mo66, with its lowest 30 atoms held, in a cell of 1.11 nm² by 25 Å, with a dipole correction. Its k-mesh is 2×2 shifted for structures and 3×3 for energies, which are extrapolated from a Gaussian smearing of 0.2 eV. Each energy had a search for lower electronic states. rev-vdW-DF2's also tested for a magnet, and the other methods have spin only where it found one. In a bond or a structure the slab's atoms are marked (s) and the layer's (l), and z is from the slab's highest atom under the layer alone. Atoms count as bonded within 1.22 times the sum of their covalent radii plus 0.1 Å, and hollows of different stacking aren't told apart. Wavenumbers are with the slab held still, so by the reduced mass the stretch of a bond to one of its atoms is too low, by up to about half where that atom is much the lighter. The layer is held still too, so the stretch of a heavy atom's bond to one of its light atoms can be several times too low. The layer's copies are spectators, and whatever the equation names is added to them. Every structure has that same count, which stay whole on the slab but are arranged anew, and its energy is taken against the layer alone, as its own search arranged it, which needn't be the lowest way. What is added can squeeze the spectators into the rest of a small cell, which can cost more than on a wide face at this coverage. Only a metal atom that is added, bare or in a complex, may bond to spectators, and not if one of its ligands is their like. Any other bond to one counts as another species, and so as another step. Whether such a layer would form, or last at a process's temperature, isn't tested here. Each reactant and product is at its lowest found, in a cell of its own with the whole layer. But MoO2Cl2* was sought by landing the free molecule, so a lower form may lie behind a barrier. A path may pass through such a form, and the values still count from the given one.", "the_layer_alone_in_rev-vdW-DF2": {"copies_by_their_bonds": {"C to 2 Mo": 6, "C to 3 Mo": 2}}, "search": "The learned potential PET-MAD began 18 scans and 40 guesses with the bonds half made, tried tops in 80 further arrangements of the spectators, and refined the lowest. DFT tried 3 of its lowest paths, and a lower one may exist. Moves between sites, of the spectators too, are taken to be faster than the step.", "known_errors": ["Against 15 barriers of small molecules on Ru, Rh, Ir and NiAl, derived from measurements (three are those of functionals that match molecular beams, one of them RPBE), the mean absolute error was 0.41 eV (46% of the mean size) in rev-vdW-DF2, 0.50 (55%) in r²SCAN+rVV10, 0.35 (39%) in optB88-vdW and 0.16 (18%) in RPBE. On average rev-vdW-DF2 put the 7 from the gas 0.56 eV (77%) too low, the 5 splittings on the surface 0.29 eV (31%) too low and the 3 recombinations 0.28 eV (22%) too high. In rev-vdW-DF2, 29 differences between them of over 0.2 eV (0.87 on average) were 58% off, and 86% had the right sign. So rev-vdW-DF2 missed our pass mark (0.2 eV and 25%, with differences under 50% off and 85% right in sign). RPBE met it. Trends between faces are barely tested. No measured case had a halogen, a precursor or a large ligand, or was on Mo or a silicide.", "In all 26 whole reactions that were checked against tabulated enthalpies (of metal halides, carbonyls and RuO₄), all four methods put the way from the gaseous precursor to the film too far uphill, by a mean 1.6 to 1.9 eV a molecule (47% to 57% of the mean size). Their spread doesn't show this error, and how it's shared among the steps is unknown.", "That check is of clean faces. Among spectators only two values were checked, water's binding among O on Ru and CO's barrier to burning among O on Rh (with 0.44 of a layer, against the measured 0.5), and the mean absolute error was 0.18 eV (20% of the mean size) in rev-vdW-DF2, 0.33 (37%) in r²SCAN+rVV10, 0.18 (21%) in optB88-vdW and 0.27 (30%) in RPBE. These are too few for a pass.", "A lower arrangement may exist. A fragment that is no step's reactant has seldom had such a start.", "Of 161 random states and tops on covered faces, a search twice as long from another seed found one lower by over 0.1 eV for 29 (18%), by 1.12 eV at most, and only a higher one for 25. It found one for 1 of the 2 that had none.", "In 14 random cases with no spin in the narrower cells, VASP's r²SCAN+rVV10 gave the saddles' heights over their two ends within 0.008 eV of this program's on average (1.0% of their mean size), and 0.04 eV at worst."], "outcome": "The top is a saddle that was converged on DFT's forces, with a negative curvature along its mode. DFT relaxations from its two sides gave the structures before and after it. Those could stop at 0.05 eV/Å, so either may be a shelf and no true minimum.", "top_above_the_reactants_eV": {"covered": {"rev-vdW-DF2": 0.42, "r²SCAN+rVV10": 0.47, "optB88-vdW": 0.38, "RPBE": 0.39, "range": "0.09 eV, 22% of their mean size (0.09 eV without RPBE)"}, "clean": {"rev-vdW-DF2": 0.28, "r²SCAN+rVV10": 0.25, "optB88-vdW": 0.29, "RPBE": 0.3}}, "top_above_the_free_molecule_eV": {"covered": {"rev-vdW-DF2": -3.36, "r²SCAN+rVV10": -3.76, "optB88-vdW": -3.35, "RPBE": -0.54, "range": "3.22 eV, 117% of their mean size (0.41 eV without RPBE)", "signs": "agree"}, "clean": {"rev-vdW-DF2": -5.89, "r²SCAN+rVV10": -6.57, "optB88-vdW": -5.8, "RPBE": -3.85}}, "rise_of_the_top_from_the_clean_face_eV": {"rev-vdW-DF2": 2.53, "r²SCAN+rVV10": 2.81, "optB88-vdW": 2.45, "RPBE": 3.31, "range": "0.86 eV, 31% of their mean size (0.36 eV without RPBE)", "signs": "agree"}, "entrance": "PET-MAD pressed the molecule through the layer onto the slab and lifted it off in several ways, and DFT relaxed only the highest point of the lowest one or two, with the height of its centre held and springs that keep its bonds from stretching far, which can raise it. A point whose layer then moved by over 0.8 Å is passed over, so the easiest way in may be lower. It lay 5.1 Å from the slab, and at -0.31 eV against the free molecule in rev-vdW-DF2. So no clear barrier over the gas was seen, but the potential may hide one further in.", "rates": {"about": "By transition-state theory, at kT/h over the highest in free energy of the top and the two sides, with no tunnelling, diffusion or count of equivalent paths. Where two fragments meet, a constant is per site, and is to be multiplied by both coverages. The adsorbate's atoms vibrate harmonically on a rigid slab, with imaginary modes and those under 50 cm⁻¹ raised to that, which understates the entropy of what is loosely bound. They leave out the layer's own vibrations and the entropy of its arrangements. The products apart have no energy here, so no rise to them is counted.", "°C": [200, 300, 400], "forward": {"rev-vdW-DF2_zero_point_change_to_the_top_eV": -0.02, "rev-vdW-DF2_prefactor_over_the_top_at_300_°C_per_s": "7.1e+12", "log10_rate_constant_per_s": {"rev-vdW-DF2": [8.6, 9.4, 9.9], "r²SCAN+rVV10": [8.1, 8.9, 9.5], "optB88-vdW": [9.1, 9.8, 10.2], "RPBE": [8.9, 9.6, 10.1], "range": [1.0, 0.9, 0.7], "range_without_RPBE": [1.0, 0.9, 0.7]}}, "from_the_gas": {"about": "Of an ideal gas that is trapped at every collision, and then either leaves or takes this step, on 15 sites a nm². It assumes a free way to where the path begins, which may be a ready hole in the layer, so the real chance may be orders of magnitude lower.", "collisions_per_site_and_s_at_10_Pa": [5700.0, 5200.0, 4800.0], "log10_chance_per_collision_if_the_way_in_is_free": {"rev-vdW-DF2": [0.0, 0.0, 0.0], "r²SCAN+rVV10": [0.0, 0.0, 0.0], "optB88-vdW": [0.0, 0.0, 0.0], "RPBE": [-1.1, -1.9, -2.5], "range": [1.1, 1.9, 2.5], "range_without_RPBE": [0.0, 0.0, 0.0]}}}, "in_rev-vdW-DF2": {"apart": {"MoO2Cl2*": "Mo to 6 Mo; Cl to 1 Mo (×2); O to 2 Mo (×2)"}, "along_the_path": {"before": {"eV_against_the_top_on_the_structures_mesh": -0.4, "parting_Mo1–O5_Å": 2.07, "bonded": "Mo to 6 Mo; Cl to 1 Mo (×2); O to 2 Mo (×2)"}, "top": {"eV_against_the_top_on_the_structures_mesh": 0.0, "parting_Mo1–O5_Å": 2.91, "bonded": "Mo to 6 Mo; Cl to 1 Mo (×2); O to 2 Mo; O to 3 Mo"}, "after": {"eV_against_the_top_on_the_structures_mesh": -0.15, "parting_Mo1–O5_Å": 3.35, "bonded": "Mo to 6 Mo; Cl to 1 Mo (×2); O to 2 Mo; O to 4 Mo"}}, "at_the_top": {"bonds_to_the_slab_Å": {"Mo1–Mo(s)": [2.5, 2.61, 2.8, 3.0, 3.05, 3.08], "Cl2–Mo(s)": [2.66], "Cl3–Mo(s)": [2.57], "O4–Mo(s)": [2.0, 2.06], "O5–Mo(s)": [2.03, 2.07, 2.12]}, "own_bonds_Å": {"Mo1–Cl2": 2.39, "Mo1–Cl3": 2.41, "Mo1–O4": 2.0}, "bader_charge_e": -2.4, "bader_charges_e": {"Mo1": 0.88, "Cl2": -0.57, "Cl3": -0.59, "O4": -1.05, "O5": -1.06}, "work_function_eV": {"the_layer_alone": 3.82, "with_it": 4.25}, "wavenumbers_cm-1": "81 113 127 131 146 165 173 230 284 316 362 429 472 480 530", "to_the_nearest_spectators_Å": ["O5–H(l) 2.50", "Cl3–H(l) 2.53", "Cl3–H(l) 2.54"], "structure_Å": "Mo1 0.00 0.00 0.70; Cl2 -0.77 2.03 1.68; Cl3 2.19 0.24 1.68; O4 -1.56 -1.06 1.36; O5 1.33 -2.54 0.21; Mo(s) 1.22 -1.65 -1.61; Mo(s) -0.83 0.20 -1.65; Mo(s) 0.10 2.61 -0.77; Mo(s) 2.20 0.84 -0.82; Mo(s) -2.92 -0.52 -0.01; Mo(s) -0.73 -2.43 0.06; Mo(s) 0.86 -4.60 0.28; H(l) 2.32 -3.79 2.13; H(l) 2.19 2.74 2.08; H(l) 3.67 -1.72 1.03"}}, "doubts": ["Some of these results are doubtful; see the notes after them."], "notes_on_the_results": {"doubts": ["In rev-vdW-DF2 2 of 5 starts of MoO2Cl2* on the clean face didn't stay as they were. The lowest of those became MoO2Cl* + Cl*, 0.04 eV above the given state, which may be short-lived.", "On PET-MAD 71 of 112 starts of MoO2Cl2* on the clean face broke up, so it may split as it lands. Its state is only the lowest that stayed whole.", "On a rigid slab the saddle has no imaginary mode, so its lowest one is left out of the rates."]}, "run_times": ["a search for a fragment's layers with the learned potential PET-MAD (138 atoms): 4,027 s on 16 vCPUs (AMD EPYC).", "anneals by molecular dynamics, and relaxations with a learned potential, and not DFT (98 atoms): 57 s on one shared H100.", "relaxations with a learned potential, and not DFT (98 atoms): 3 s on one shared H100.", "rev-vdW-DF2 relaxation of a slab in our DFT code, 5 runs (98 atoms): 97 to 131 s each on 16 vCPUs (AMD EPYC).", "rev-vdW-DF2 single point on a slab in our DFT code, with a search for lower electronic states, 3 runs (98 to 103 atoms): 35 to 423 s each on 16 vCPUs (AMD EPYC).", "a search for a fragment's poses with the learned potential PET-MAD (71 atoms): 1,228 s on 16 vCPUs (AMD EPYC).", "a search for a step's saddles with the learned potential PET-MAD, 2 runs (71 to 103 atoms): 833 to 2,731 s each on 16 vCPUs (AMD EPYC).", "a search for a fragment's poses among spectators with the learned potential PET-MAD (103 atoms): 1,084 s on 16 vCPUs (AMD EPYC).", "rev-vdW-DF2 search for a saddle and its ends in our DFT code, with the learned potential PET-MAD choosing the steps (103 atoms): 1,769 s on 16 vCPUs (Intel Xeon).", "r²SCAN+rVV10 single point on a slab in our DFT code, with a search for lower electronic states, 2 runs (98 to 103 atoms): 221 to 436 s each on 16 vCPUs (AMD EPYC, Intel Xeon).", "optB88-vdW single point on a slab in our DFT code, with a search for lower electronic states, 2 runs (98 to 103 atoms): 98 to 198 s each on 16 vCPUs (AMD EPYC, Intel Xeon).", "RPBE single point on a slab in our DFT code, with a search for lower electronic states, 2 runs (98 to 103 atoms): 54 to 78 s each on 16 vCPUs (AMD EPYC).", "rev-vdW-DF2 force constants of an adsorbate by finite differences in our DFT code (103 atoms): 603 s on 16 vCPUs (Intel Xeon)."]}